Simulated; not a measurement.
{"formula": "Mg2Pd5", "space_group": "C2/c", "property": "plasma frequency and Fermi velocity", "method": {"name": "r²SCAN", "program": "The DFT code and BoltzTraP2 26.3.1", "known_error": "In our tests on 28 metals, its plasma frequencies missed the measured ones by 13% in the median and were mostly too high, most of all in the magnets Fe and FeSn, at 1.7 and 2.6 times the measured."}, "notes": ["BoltzTraP2 interpolated the bands from 2101 irreducible k-points. The sums over the Fermi surface are at 300 K, without spin–orbit coupling. The plasma frequency is Drude's, unscreened. All electrons are taken to have one mean free path λ, which isn't calculated. Correlations that make electrons heavier are left out."], "values": {"plasma_frequency_eV": 4.02, "rms_fermi_velocity_1e5_m_per_s": 5.32, "resistivity_times_mean_free_path_1e-16_ohm_m2": 17.1, "lowest_plasma_frequency_eV": 3.69, "highest_plasma_frequency_eV": 4.2, "resistivity_times_mean_free_path_along_best_axis_1e-16_ohm_m2": 15.6, "resistivity_times_mean_free_path_along_worst_axis_1e-16_ohm_m2": 20.0}, "structure": {"cell": {"a": 12.483, "b": 4.721, "c": 7.297, "beta": 94.51}, "sites": [["Mg", "8f", 0.0789, 0.191, 0.1038], ["Pd", "4e", 0, 0.6915, 0.25], ["Pd", "8f", 0.1397, 0.3172, 0.4601], ["Pd", "8f", 0.2142, 0.1769, 0.8182]], "relaxed_in": "r²SCAN", "starting_structure": "a calculated one from the Alexandria database"}, "ground_state": {"method": "r²SCAN", "program": "dft", "energy_above_hull_meV_per_atom": 29, "magnetic_order": "none"}, "notes_on_the_results": {"notes": ["The plasma frequency is 4.20 eV at 19° from [101], 4.16 along b and 3.69 at 10° from [10−1], with a root mean square of 4.02. On their own k-mesh, these sums have 0.33 states per eV and atom at the Fermi level.", "The resistivity times λ is 15.6 × 10⁻¹⁶ Ω m² along b, 16.3 at 20° from [101] and 20.0 at 10° from [10−1], with a harmonic mean of 17.1."]}, "run_times": {"this_property": ["r²SCAN single point with band energies, 9 runs (14 atoms, 240 k-points): from 18 s (bands at 320 k-points) to 72 s (bands at 700 k-points) on 16 vCPUs, summing to 6.5 min.", "BoltzTraP2, band interpolation and Boltzmann transport, 4 runs (14 atoms): from 5 s (7 bands, 112 irreducible k-points) to 21 s (8 bands, 2,101 irreducible k-points) on 4 vCPUs (AMD EPYC), summing to 37 s.", "Together these used 1.8 vCPU-hours."]}}